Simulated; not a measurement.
{"formula": "Rb2Bi(IO3)5", "space_group": "Aem2", "property": "relaxed structure and formation energy", "method": {"name": "r²SCAN", "program": "dft", "known_error": "On oxides and halides in our tests, it missed measured formation enthalpies by 0.07 eV per atom and volumes by 1% on average. Its competing phases and elements may have used any of our builds. Put on one zero, their energies agreed within 0.13 meV per atom in nine of ten, but about one magnetic run in fifty ended in another state."}, "notes": ["A learned potential took the relaxation's first steps, and DFT finished it. No distortion of lower symmetry was looked for, except any that an order of spins or orbitals brings, so the crystal may be unstable against one.", "The values with spin–orbit coupling rest on a further run, with no atom moved. All the others leave it out. In our tests on four compounds of Pb, formation energies lay 0.12 eV per atom below measured enthalpies on average without the coupling, and 0.03 below with it.", "The hull is built from a list of measured and predicted phases of these elements, in the same method. Most of those were relaxed by a learned potential and then loosely by DFT, which in a few left the potential's cell as it was.", "Without spin–orbit coupling, which lowers free atoms of Tl, Pb, Bi and Po, the cohesive energy is too high.", "A label such as Rb1 counts that element's sites, in the structure's order.", "The formation energy is relative to bcc Rb, rhombohedral Bi, solid I₂ and O₂ molecules.", "Our list of phases has no other structure of this formula, so none was compared.", "With spin–orbit coupling a gap in r²SCAN is usually too narrow, so it needn't be nearer the real one than the gap without."], "caution": "Some of these results are doubtful; see the notes after them.", "structure": {"cell": {"a": 8.251, "b": 23.518, "c": 8.299}, "sites": [["Rb", "4a", 0, 0, 0], ["Rb", "4c", 0.4777, 0.25, 0.0111], ["Bi", "4b", 0.5, 0, 0.4098], ["I", "4c", 0.0565, 0.25, 0.4608], ["I", "8d", 0.2394, 0.134, 0.7696], ["I", "8d", 0.2708, 0.1065, 0.2589], ["O", "4c", 0.0984, 0.25, 0.677], ["O", "8d", 0.0658, 0.0813, 0.2434], ["O", "8d", 0.1868, 0.1647, 0.9635], ["O", "8d", 0.1947, 0.1929, 0.4072], ["O", "8d", 0.2832, 0.0619, 0.8388], ["O", "8d", 0.3141, 0.0816, 0.464], ["O", "8d", 0.3788, 0.0425, 0.1773], ["O", "8d", 0.4416, 0.1632, 0.7517]], "relaxed_in": "r²SCAN", "before_relaxation": {"source": "a measured one from the Crystallography Open Database", "space_group": "Aem2", "cell": {"a": 8.226, "b": 23.54, "c": 8.254}, "sites": [["Rb", "4a", 0, 0, 0], ["Rb", "4c", 0.4734, 0.25, 0.0151], ["Bi", "4b", 0.5, 0, 0.4074], ["I", "4c", 0.0593, 0.25, 0.4577], ["I", "8d", 0.2406, 0.1337, 0.7687], ["I", "8d", 0.2707, 0.1061, 0.2566], ["O", "4c", 0.102, 0.25, 0.6746], ["O", "8d", 0.0641, 0.0816, 0.2417], ["O", "8d", 0.1883, 0.1639, 0.9626], ["O", "8d", 0.1945, 0.1938, 0.3996], ["O", "8d", 0.2825, 0.0616, 0.8378], ["O", "8d", 0.3138, 0.0818, 0.4631], ["O", "8d", 0.3796, 0.0426, 0.1767], ["O", "8d", 0.4423, 0.1627, 0.7487]]}}, "values": {"formation_energy_eV_per_atom": -0.735, "energy_above_hull_meV_per_atom": 0, "cohesive_energy_eV_per_atom": 3.02, "band_gap_eV": 3.44, "gap_is_direct": false, "least_direct_gap_eV": 3.46, "density_g_per_cm3": 5.17, "volume_Å3_per_atom": 17.5, "magnetic_order": "none", "formation_energy_with_spin_orbit_eV_per_atom": -0.697, "band_gap_with_spin_orbit_eV": 3.11, "least_direct_gap_with_spin_orbit_eV": 3.12, "dimensions_of_bonding": 3, "is_polar": true, "nearest_neighbours_Å": {"I–O": 1.8, "Bi–O": 2.38, "Rb–O": 2.83}, "neighbours": {"Rb1": "8 O at 2.83 to 3.24 Å [2 more O at 3.60 Å]", "Rb2": "8 O at 2.93 to 3.15 Å [1 more O at 3.76 Å]", "Bi": "8 O at 2.38 to 2.63 Å [distorted BiO₈ triangular dodecahedron]", "I1 and I2": "3 O at 1.81 to 1.83 Å [IO₃ trigonal pyramid]", "I3": "4 O (3 at 1.80 to 1.87 and 1 at 2.46 Å) [IO₃ trigonal pyramid]", "O1": "1 I at 1.83 Å", "O2 and O8": "1 I at 1.80 to 1.81 Å and 2 Rb at 2.83 to 2.98 Å", "O3": "1 I at 1.82 Å and 1 Rb at 3.15 Å", "O4": "2 I at 1.82 and 2.46 Å (153° apart) and 1 Rb at 3.14 Å", "O5 and O6": "1 I at 1.83 to 1.84 Å, 1 Bi at 2.38 to 2.50 Å (I–O–Bi 101 to 143°) and 1 Rb at 3.06 to 3.24 Å", "O7": "1 I at 1.87 Å and 2 Bi at 2.39 and 2.63 Å"}, "lowest_mixture_of_other_formulas": [{"formula": "Bi(IO3)3", "space_group": "P2_1/c", "share_of_atoms": 0.565, "formation_energy_eV_per_atom": -0.521, "structure_is_from": "the Materials Project"}, {"formula": "RbIO3", "space_group": "R3m", "share_of_atoms": 0.435, "formation_energy_eV_per_atom": -1.006, "structure_is_from": "the Materials Project"}], "energy_above_that_mixture_meV_per_atom": -3}, "measured": ["Measured at 298 K: a = 8.226 Å, b = 23.540 Å and c = 8.254 Å (Huang et al., Journal of Materials Chemistry C, 2014; COD 7233695). The relaxed volume is 0.8% larger. In the measured cell, the relaxed fractional coordinates put every atom within 0.06 Å of its measured place.", "Measured: volume 17.37 Å³/atom (298 K, diffraction)."], "notes_on_the_results": {"notes": ["Through its 8 O, Bi shares edges with 2 Bi and 2 I, and corners with 4 I. Through its 3 O, I1 shares corners with 2 I (I–O–I 153°). Through its 3 O, I2 shares a corner with 1 Bi. Through its 4 O, I3 shares an edge with 1 Bi, and corners with 1 Bi and 1 I (I–O–I 153°). That count leaves out Rb.", "The relaxed crystal is itself among the listed phases, one from the Materials Project, and the Materials Project or the COD lists a sample in its space group.", "No moments survive from a start with parallel spins.", "The band gap is indirect, from Γ to the zone-boundary point k = (0, 1, 0). At their nearest, the two edges' k-points lie 0.27 Å⁻¹ apart. The least direct gap lies at a point near k = (0, 0.22, 0). Here k is in the reciprocal axes of the conventional cell.", "Its band edges weren't searched for again with spin–orbit coupling, so its gap with that may be too wide.", "Without spin–orbit coupling, a wide gap in r²SCAN of an oxide of Bi is typically within about 10% of the measured edge of absorption."]}, "run_times": {"relaxation_and_ground_state": ["The learned potential PET-MAD, first guess at the structure, which DFT may not use (46 atoms): 21 s on 4 vCPUs (AMD EPYC).", "r²SCAN single point, 3 runs (46 atoms): from 46 s (15 k-points) to 1.9 min (75 k-points) on 4 vCPUs, summing to 3.5 min.", "r²SCAN relaxation (46 atoms, 15 k-points, 8 steps): 64 s on 4 vCPUs (AMD EPYC 9R45).", "r²SCAN single point with band energies, 3 runs (46 atoms, 15 k-points): from 22 s (bands at 10 k-points) to 68 s (bands at 53 k-points) on 16 vCPUs (AMD EPYC), summing to 2.0 min.", "r²SCAN+SOC single point with band energies (46 atoms, 15 k-points, bands at 14 k-points): 1.8 min on 16 vCPUs (AMD EPYC).", "Together these used 80 vCPU-minutes."]}}